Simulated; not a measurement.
{"formula": "Sr6TeSe2S3", "space_group": "C2/m", "property": "large polarons", "method": {"name": "r²SCAN+rVV10, by Fröhlich's model and Feynman's solution of it, from the band masses, the Born charges and the vibrations at Γ, with the response to a field in r²SCAN", "program": "dft", "known_error": "In our tests on six simple semiconductors and halides, the electrons' coupling lay within 20% of the value that follows from measurements in five (listed by Devreese, arXiv:cond-mat/0004497) and was half of it in CuCl (whose measured phonon we took from memory), and holes, edges of d or f bands and compounds of Pb, Bi or Po weren't tested."}, "notes": ["Spin–orbit coupling is left out. Where an edge is made of the levels of Te or Se, other than s levels, it can change that carrier's mass severalfold, and the other values change with the mass.", "Masses are in electron masses, at the polar phonons' energy from each band edge, and α is the Fröhlich coupling. The model leaves out short-range forces, which can trap a carrier whatever its α.", "Here k is in the reciprocal vectors of the cell that is given.", "The remaining notes are on the crystal's structure and ground state.", "The gap in r²SCAN+rVV10 is typically 20 to 30% too narrow, by our tests.", "With spin–orbit coupling a gap in r²SCAN+rVV10 is usually too narrow, so it needn't be nearer the real one than the gap without."], "caution": "Some of these results are doubtful; see the notes after them.", "values": {"electron_frohlich_coupling": null, "electron_polaron_binding_meV": null, "electron_polaron_mass_m_e": null, "hole_frohlich_coupling": 2.18, "hole_polaron_binding_meV": 66, "hole_polaron_mass_m_e": 1.0, "mean_longitudinal_polar_phonon_meV": 29}, "structure": {"cell": {"a": 19.126, "b": 4.38, "c": 8.785, "beta": 103.4}, "sites": [["Sr", "4i", 0.1659, 0, 0.5874], ["Sr", "4i", 0.1728, 0, 0.0819], ["Sr", "4i", 0.4981, 0, 0.2666], ["Te", "2a", 0, 0, 0], ["Se", "4i", 0.3329, 0, 0.6651], ["S", "2c", 0, 0, 0.5], ["S", "4i", 0.3334, 0, 0.1686]], "relaxed_in": "r²SCAN+rVV10", "starting_structure": "a calculated one from the Alexandria database"}, "ground_state": {"method": "r²SCAN+rVV10", "program": "dft", "energy_above_hull_meV_per_atom": 27, "magnetic_order": "none"}, "notes_on_the_results": {"notes": ["ε∞ is 4.67 and ε₀ is 10.6, and 1/ε∞ − 1/ε₀, as a mean over directions, is 0.120. The longitudinal polar modes that screen most lie between 23 and 33 meV.", "Electrons, at the zone-boundary point k = (1, 0, 0): the conductivity mass is 0.39, and α uses ⟨√m⟩² = 0.43. Summed over the polar modes, α is 1.71, and with a mean phonon of 29 meV the length √(ħ/2mω) is 17.4 Å. The polaron is bound by 51.0 meV, and its mass is 0.56. With the band's anisotropy, the coupling is taken to add to the polaron's mass as α = 1.92 would in a round band. By direction and band, the masses run from about 0.28 to 1.2 or more, so one mass stands for them only roughly. None of these numbers for the electrons counts as a value, since in r²SCAN+rVV10 another valley at the zone-boundary point k = (0.5, 0.5, 0), or a flat stretch of the band, lies within 0.05 eV of their edge, and the model leaves that out.", "Holes, at Γ: the conductivity mass is 0.55, and α uses ⟨√m⟩² = 0.70. Summed over the polar modes, α is 2.18, and with a mean phonon of 29 meV the length √(ħ/2mω) is 13.6 Å. The polaron is bound by 65.6 meV, and its mass is 1.0. With the band's anisotropy, the coupling is taken to add to the polaron's mass as α = 2.88 would in a round band. By direction and band, the masses run from about 0.24 to 2.2 or more, so one mass stands for them only roughly."]}, "run_times": {"this_property": ["r²SCAN+rVV10 finite-difference Γ-point phonons with their ground state (12 atoms, 36 k-points): 2.6 min on 16 vCPUs (Intel Xeon).", "r²SCAN DFPT permittivity and Born charges with their ground state (12 atoms, 36 k-points, further k-points of its own for the field's response): 54 s on 16 vCPUs (AMD EPYC).", "r²SCAN+rVV10 single point with band energies, 4 runs (12 atoms, 36 k-points): from 5 s (bands at 22 k-points) to 28 s (bands at 105 k-points) on 16 vCPUs, summing to 66 s.", "Together these used 74 vCPU-minutes."]}}